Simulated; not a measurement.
{"formula": "SrLa2Cr2O7", "space_group": "I4/mmm", "property": "magnetic ground state among collinear orders", "method": {"name": "r²SCAN+U (U = 1 eV on Cr)", "program": "dft", "known_error": "On oxides and halides with a U in our tests, it told rightly whether a magnet has a net moment or is an antiferromagnet in 158 of 184, missed measured ordered moments by 0.3 μB on average, and gave an order to 10 of 11 that really have none. Its competing phases and elements may have used any of our builds. Put on one zero, their energies agreed within 0.13 meV per atom in nine of ten, but about one magnetic run in fifty ended in another state."}, "notes": ["The moments are spins alone, and a site's is that within a sphere whose radius is about 0.4 of its atom's shortest bond.", "In our tests on oxides, the gap in r²SCAN with a U missed measured ones by 0.5 eV on average, and was about as often too wide as too narrow."], "caution": "Some of these results are doubtful; see the notes after them.", "values": {"magnetic_order": "antiferromagnetic", "kind_of_order_is_decided_in_this_method": true, "net_moment_μB_per_formula_unit": 0.0, "site_moments_μB": {"Cr": [2.31, -2.31]}, "list_of_orders": [{"order": "the ground state's order (spins opposed in all of the Cr–Cr pairs at 3.90 Å and half at 6.80 Å)", "energy_meV_per_magnetic_atom": -97}, {"order": "spins opposed in 3/5 of the Cr–Cr pairs at 3.90 Å and half at 6.80 Å", "energy_meV_per_magnetic_atom": -69}, {"order": "spins opposed in 4/5 of the Cr–Cr pairs at 3.90 Å and half at 6.80 Å", "energy_meV_per_magnetic_atom": -67}, {"order": "spins opposed in 1/5 of the Cr–Cr pairs at 3.90 Å and none at 6.80 Å", "energy_meV_per_magnetic_atom": -37}, {"order": "parallel spins", "energy_meV_per_magnetic_atom": 0}]}, "structure": {"cell": {"a": 3.894, "c": 20.166}, "sites": [["Sr", "2a", 0, 0, 0], ["La", "4e", 0, 0, 0.1798], ["Cr", "4e", 0, 0, 0.4041], ["O", "2b", 0, 0, 0.5], ["O", "4e", 0, 0, 0.2984], ["O", "8g", 0, 0.5, 0.1019]], "relaxed_in": "r²SCAN+U (U = 1 eV on Cr)", "starting_structure": "a guess, made by putting other elements into a known structure and scaling its cell"}, "ground_state": {"method": "r²SCAN+U", "program": "dft", "energy_above_hull_meV_per_atom": 18}, "notes_on_the_results": {"notes": ["By their coarse meshes of k-points, the list's energies can be several meV off.", "Spins are opposed in all of the Cr–Cr pairs at 3.87 Å and in all at 3.89 Å. The pairs that O bridges at over 140° are Cr–O–Cr at 3.87 Å (180°) and 3.89 Å (173°), all opposed.", "This is the lowest state found from nine collinear starts. The list's distances and energies, per Cr, are from rougher runs with fewer k-points, on the structure relaxed from parallel spins. With the two compared states relaxed and with the full k-points, this state lies 99 meV per Cr below parallel spins. The list leaves out further states, from −37 up."]}}